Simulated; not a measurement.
{"formula": "Tl3UGe2Te6", "space_group": "C2/m", "property": "band gap", "method": {"name": "HSE06, without phonons or spin–orbit coupling", "program": "dft", "known_error": "We have no test on such magnets, and in our tests on four magnetic dioxides of actinides HSE06 missed the measured gap by 0.3 eV on average."}, "notes": ["Whether the gap is direct is judged in the zone of the magnetic cell, which is twice as large as the crystal's primitive cell and folds its bands.", "Spin–orbit coupling, which is left out, splits a partly filled f shell, and may change this gap markedly.", "The remaining notes are on the crystal's structure and ground state.", "A partly filled 5f shell has several states in r²SCAN, and a calculation can end in one that is up to 0.1 eV per atom above the lowest, with another gap and another ranking of the magnetic orders.", "The ground state's moments on uranium are the spins alone, without the orbital moments that spin–orbit coupling brings. The real moments on uranium, and their order, may be quite different, or they may vanish.", "r²SCAN+rVV10 can choose the wrong magnetic order, or give one to a crystal that really has none."], "caution": "The crystal's structure or ground state is in some doubt; see the notes after the results.", "structure": {"cell": {"a": 7.578, "b": 13.116, "c": 8.215, "beta": 107.87}, "sites": [["Tl", "2a", 0, 0, 0], ["Tl", "4g", 0, 0.3332, 0], ["U", "2d", 0, 0.5, 0.5], ["Ge", "4h", 0, 0.1677, 0.5], ["Te", "4i", 0.2384, 0, 0.7098], ["Te", "8j", 0.2346, 0.3337, 0.7064]], "relaxed_in": "r²SCAN+rVV10", "starting_structure": "a calculated one from the Alexandria database"}, "values": {"band_gap_eV": 0.54, "gap_type": "indirect", "least_direct_gap_eV": 0.79, "band_gap_with_spin_orbit_eV": null}, "ground_state": {"method": "r²SCAN+rVV10", "program": "dft", "energy_above_hull_meV_per_atom": 41, "band_gap_eV": 0.47, "band_gap_with_spin_orbit_eV": 0.5, "magnetic_order": "antiferromagnetic"}, "notes_on_the_results": {"notes": ["HSE06 with spin–orbit coupling isn't set up here for magnets. The change that the coupling makes in r²SCAN+rVV10 would leave a gap of 0.57 eV, but what it does to this partly filled shell there needn't hold in HSE06.", "The remaining notes are on the crystal's structure and ground state.", "The ground state's band edges weren't searched for again with spin–orbit coupling, so its gap with that may be too wide."]}, "run_times": {"this_property": ["HSE06 single point with band energies, 2 runs (24 atoms, 12 k-points, bands at 6 k-points, spin-polarised): 26 min to 1.7 h each on 32 vCPUs.", "PBEsol+U single point, 2 runs (24 atoms, 4 k-points, spin-polarised): 26 to 43 s each on 4 vCPUs (AMD EPYC).", "PBEsol+U single point (24 atoms, 4 k-points, spin-polarised): 54 s on 16 vCPUs (AMD EPYC).", "PBEsol+U search for the lowest filling of the orbitals (24 atoms, 4 k-points, spin-polarised, light settings): 13 min on 4 vCPUs (AMD EPYC).", "Together these used 70 vCPU-hours."]}}